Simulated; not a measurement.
{"series": "Core levels after adsorption of NMe3 on metals with adsorbed O", "what_changes": "the metal, with its usual cover of O", "about": "These values are gathered from the members' own records, and the series may have further members that aren't given here. A pair of members is compared in the methods that have both. The methods disagree on it if two put it in opposite orders, each by more than any stated margin, and it's otherwise too close to tell if one is within that margin. Signs are counted likewise. A percentage is null where the mean size is within the margin. Agreement between methods doesn't show that they're right.", "quantities": [{"quantity": "N 1s binding energy from the Fermi level, in eV", "methods_and_checks": ["Plane-wave PAW DFT in VASP 6.6.1, as the difference of total energies with and without a core hole, corrected on a surface for the hole's periodic images. Each functional takes the same structure, which r²SCAN+rVV10 in our DFT code relaxed, mostly from a learned potential's proposal. Each element's binding energies are tied to one measured line, so the functionals' agreement on their size shows little, and it's their changes between members that test them. The runs have a frozen core, and on our test molecules r²SCAN's 2p shifts of Al, Si, P and S were on average 6 to 7% larger than all-electron PySCF's, by up to 0.6 eV, and some metals' were off by as large a share or more. A small shift whose initial- and final-state parts nearly cancel can be off by a larger one. A member with unlike atoms of an element gives the sort that its note names. Unless the quantity names an element, that atom can be of another element from one member to the next, as the one that binds comes first. Outside metals each face has its own zero, its vacuum level, so a change of binding energy between faces includes that of their potentials, and spectra wouldn't show it as it stands. Members can differ in their site and coverage, and their own records have the known errors."], "members": [{"member": "Mo(110), with half a layer of O in threefold hollows (2×1)", "note": "1s of N in NMe3, bonded to 3 C, and to Mo of the surface; its sort is unchecked against measurements", "r²SCAN": 399.65, "RPBE": 399.72, "PBEsol": 399.78}, {"member": "Ru(0001), with a quarter layer of O in hcp hollows (2×2)", "note": "1s of N in NMe3, bonded to 3 C, and to Ru of the surface; its sort is unchecked against measurements", "r²SCAN": 399.75, "RPBE": 399.81, "PBEsol": 399.88}, {"member": "Ir(111), with a quarter layer of O in fcc hollows (2×2)", "note": "1s of N in NMe3, bonded to 3 C, and to Ir of the surface; its sort is unchecked against measurements", "r²SCAN": 399.74, "RPBE": 399.85, "PBEsol": 399.94}], "agreement": {"margin": 0.1, "all methods": {"on_each_member's_sign": {"agree": 3, "disagree": 0}, "on_each_pair's_order": {"agree": 0, "disagree": 0, "too_close_to_tell": 3}}, "RPBE against r²SCAN": {"on_each_member's_sign": {"agree": 3, "disagree": 0}, "on_each_pair's_order": {"agree": 0, "disagree": 0, "too_close_to_tell": 3}, "mean_difference": 0.08, "mean_absolute_difference_as_percent_of_the_mean_size": 0.0, "mean_absolute_difference_in_changes_between_members_as_percent_of_their_mean_size": null}, "PBEsol against r²SCAN": {"on_each_member's_sign": {"agree": 3, "disagree": 0}, "on_each_pair's_order": {"agree": 0, "disagree": 0, "too_close_to_tell": 3}, "mean_difference": 0.153, "mean_absolute_difference_as_percent_of_the_mean_size": 0.0, "mean_absolute_difference_in_changes_between_members_as_percent_of_their_mean_size": null}}}, {"quantity": "shift from free NMe3's N bonded to 3 C, in eV", "methods_and_checks": ["Plane-wave PAW DFT in VASP 6.6.1, as the difference of total energies with and without a core hole, corrected on a surface for the hole's periodic images. Each functional takes the same structure, which r²SCAN+rVV10 in our DFT code relaxed, mostly from a learned potential's proposal. Each element's binding energies are tied to one measured line, so the functionals' agreement on their size shows little, and it's their changes between members that test them. The runs have a frozen core, and on our test molecules r²SCAN's 2p shifts of Al, Si, P and S were on average 6 to 7% larger than all-electron PySCF's, by up to 0.6 eV, and some metals' were off by as large a share or more. A small shift whose initial- and final-state parts nearly cancel can be off by a larger one. A member with unlike atoms of an element gives the sort that its note names. Unless the quantity names an element, that atom can be of another element from one member to the next, as the one that binds comes first. Outside metals each face has its own zero, its vacuum level, so a change of binding energy between faces includes that of their potentials, and spectra wouldn't show it as it stands. Members can differ in their site and coverage, and their own records have the known errors."], "members": [{"member": "Mo(110), with half a layer of O in threefold hollows (2×1)", "note": "1s of N in NMe3, bonded to 3 C, and to Mo of the surface; counted from free NMe3's N bonded to 3 C; its sort is unchecked against measurements", "r²SCAN": 0.0, "RPBE": -0.12, "PBEsol": 0.02}, {"member": "Ru(0001), with a quarter layer of O in hcp hollows (2×2)", "note": "1s of N in NMe3, bonded to 3 C, and to Ru of the surface; counted from free NMe3's N bonded to 3 C; its sort is unchecked against measurements", "r²SCAN": 0.21, "RPBE": 0.1, "PBEsol": 0.27}, {"member": "Ir(111), with a quarter layer of O in fcc hollows (2×2)", "note": "1s of N in NMe3, bonded to 3 C, and to Ir of the surface; counted from free NMe3's N bonded to 3 C; its sort is unchecked against measurements", "r²SCAN": 0.7, "RPBE": 0.58, "PBEsol": 0.76}], "agreement": {"margin": 0.1, "all methods": {"on_each_member's_sign": {"agree": 1, "disagree": 0, "too_close_to_tell": 2}, "on_each_pair's_order": {"agree": 3, "disagree": 0}}, "RPBE against r²SCAN": {"on_each_member's_sign": {"agree": 1, "disagree": 0, "too_close_to_tell": 2}, "on_each_pair's_order": {"agree": 3, "disagree": 0}, "mean_difference": -0.117, "mean_absolute_difference_as_percent_of_the_mean_size": 38.5, "mean_absolute_difference_in_changes_between_members_as_percent_of_their_mean_size": 1.4}, "PBEsol against r²SCAN": {"on_each_member's_sign": {"agree": 2, "disagree": 0, "too_close_to_tell": 1}, "on_each_pair's_order": {"agree": 3, "disagree": 0}, "mean_difference": 0.0467, "mean_absolute_difference_as_percent_of_the_mean_size": 15.4, "mean_absolute_difference_in_changes_between_members_as_percent_of_their_mean_size": 5.7}}}, {"quantity": "C 1s binding energy from the Fermi level, in eV", "methods_and_checks": ["Plane-wave PAW DFT in VASP 6.6.1, as the difference of total energies with and without a core hole, corrected on a surface for the hole's periodic images. Each functional takes the same structure, which r²SCAN+rVV10 in our DFT code relaxed, mostly from a learned potential's proposal. Each element's binding energies are tied to one measured line, so the functionals' agreement on their size shows little, and it's their changes between members that test them. The runs have a frozen core, and on our test molecules r²SCAN's 2p shifts of Al, Si, P and S were on average 6 to 7% larger than all-electron PySCF's, by up to 0.6 eV, and some metals' were off by as large a share or more. A small shift whose initial- and final-state parts nearly cancel can be off by a larger one. A member with unlike atoms of an element gives the sort that its note names. Unless the quantity names an element, that atom can be of another element from one member to the next, as the one that binds comes first. Outside metals each face has its own zero, its vacuum level, so a change of binding energy between faces includes that of their potentials, and spectra wouldn't show it as it stands. Members can differ in their site and coverage, and their own records have the known errors."], "members": [{"member": "Mo(110), with half a layer of O in threefold hollows (2×1)", "note": "1s of C in NMe3, bonded to 3 H and N; its sort is unchecked against measurements", "r²SCAN": 285.5, "RPBE": 285.52, "PBEsol": 285.43}, {"member": "Ru(0001), with a quarter layer of O in hcp hollows (2×2)", "note": "1s of C in NMe3, bonded to 3 H and N; its sort is unchecked against measurements", "r²SCAN": 285.31, "RPBE": 285.33, "PBEsol": 285.23}, {"member": "Ir(111), with a quarter layer of O in fcc hollows (2×2)", "note": "1s of C in NMe3, bonded to 3 H and N; its sort is unchecked against measurements", "r²SCAN": 285.05, "RPBE": 285.13, "PBEsol": 285.04}], "agreement": {"margin": 0.1, "all methods": {"on_each_member's_sign": {"agree": 3, "disagree": 0}, "on_each_pair's_order": {"agree": 3, "disagree": 0}}, "RPBE against r²SCAN": {"on_each_member's_sign": {"agree": 3, "disagree": 0}, "on_each_pair's_order": {"agree": 3, "disagree": 0}, "mean_difference": 0.04, "mean_absolute_difference_as_percent_of_the_mean_size": 0.0, "mean_absolute_difference_in_changes_between_members_as_percent_of_their_mean_size": 13.3}, "PBEsol against r²SCAN": {"on_each_member's_sign": {"agree": 3, "disagree": 0}, "on_each_pair's_order": {"agree": 3, "disagree": 0}, "mean_difference": -0.0533, "mean_absolute_difference_as_percent_of_the_mean_size": 0.0, "mean_absolute_difference_in_changes_between_members_as_percent_of_their_mean_size": 15.6}}}, {"quantity": "shift from free NMe3's C bonded to 3 H and N, in eV", "methods_and_checks": ["Plane-wave PAW DFT in VASP 6.6.1, as the difference of total energies with and without a core hole, corrected on a surface for the hole's periodic images. Each functional takes the same structure, which r²SCAN+rVV10 in our DFT code relaxed, mostly from a learned potential's proposal. Each element's binding energies are tied to one measured line, so the functionals' agreement on their size shows little, and it's their changes between members that test them. The runs have a frozen core, and on our test molecules r²SCAN's 2p shifts of Al, Si, P and S were on average 6 to 7% larger than all-electron PySCF's, by up to 0.6 eV, and some metals' were off by as large a share or more. A small shift whose initial- and final-state parts nearly cancel can be off by a larger one. A member with unlike atoms of an element gives the sort that its note names. Unless the quantity names an element, that atom can be of another element from one member to the next, as the one that binds comes first. Outside metals each face has its own zero, its vacuum level, so a change of binding energy between faces includes that of their potentials, and spectra wouldn't show it as it stands. Members can differ in their site and coverage, and their own records have the known errors."], "members": [{"member": "Mo(110), with half a layer of O in threefold hollows (2×1)", "note": "1s of C in NMe3, bonded to 3 H and N; counted from free NMe3's C bonded to 3 H and N; its sort is unchecked against measurements", "r²SCAN": -0.68, "RPBE": -0.8, "PBEsol": -0.7}, {"member": "Ru(0001), with a quarter layer of O in hcp hollows (2×2)", "note": "1s of C in NMe3, bonded to 3 H and N; counted from free NMe3's C bonded to 3 H and N; its sort is unchecked against measurements", "r²SCAN": -0.75, "RPBE": -0.86, "PBEsol": -0.74}, {"member": "Ir(111), with a quarter layer of O in fcc hollows (2×2)", "note": "1s of C in NMe3, bonded to 3 H and N; counted from free NMe3's C bonded to 3 H and N; its sort is unchecked against measurements", "r²SCAN": -0.51, "RPBE": -0.62, "PBEsol": -0.5}], "agreement": {"margin": 0.1, "all methods": {"on_each_member's_sign": {"agree": 3, "disagree": 0}, "on_each_pair's_order": {"agree": 2, "disagree": 0, "too_close_to_tell": 1}}, "RPBE against r²SCAN": {"on_each_member's_sign": {"agree": 3, "disagree": 0}, "on_each_pair's_order": {"agree": 2, "disagree": 0, "too_close_to_tell": 1}, "mean_difference": -0.113, "mean_absolute_difference_as_percent_of_the_mean_size": 17.5, "mean_absolute_difference_in_changes_between_members_as_percent_of_their_mean_size": 4.2}, "PBEsol against r²SCAN": {"on_each_member's_sign": {"agree": 3, "disagree": 0}, "on_each_pair's_order": {"agree": 2, "disagree": 0, "too_close_to_tell": 1}, "mean_difference": 0.0, "mean_absolute_difference_as_percent_of_the_mean_size": 2.1, "mean_absolute_difference_in_changes_between_members_as_percent_of_their_mean_size": 12.5}}}, {"quantity": "shift from the substrate's own line, of a surface atom that the species has changed, in eV", "methods_and_checks": ["Plane-wave PAW DFT in VASP 6.6.1, as the difference of total energies with and without a core hole, corrected on a surface for the hole's periodic images. Each functional takes the same structure, which r²SCAN+rVV10 in our DFT code relaxed, mostly from a learned potential's proposal. Each element's binding energies are tied to one measured line, so the functionals' agreement on their size shows little, and it's their changes between members that test them. The runs have a frozen core, and on our test molecules r²SCAN's 2p shifts of Al, Si, P and S were on average 6 to 7% larger than all-electron PySCF's, by up to 0.6 eV, and some metals' were off by as large a share or more. A small shift whose initial- and final-state parts nearly cancel can be off by a larger one. A member with unlike atoms of an element gives the sort that its note names. Unless the quantity names an element, that atom can be of another element from one member to the next, as the one that binds comes first. Outside metals each face has its own zero, its vacuum level, so a change of binding energy between faces includes that of their potentials, and spectra wouldn't show it as it stands. Members can differ in their site and coverage, and their own records have the known errors."], "members": [{"member": "Mo(110), with half a layer of O in threefold hollows (2×1)", "note": "3d5/2 of surface Mo bonded to 2 O and 10 Mo, and to N of the species; its sort is unchecked against measurements", "r²SCAN": 0.51, "RPBE": 0.45, "PBEsol": 0.45}, {"member": "Ru(0001), with a quarter layer of O in hcp hollows (2×2)", "note": "3d5/2 of surface Ru bonded to 9 Ru, and to N of the species; its sort is unchecked against measurements", "r²SCAN": -0.38, "RPBE": -0.36, "PBEsol": -0.31}, {"member": "Ir(111), with a quarter layer of O in fcc hollows (2×2)", "note": "4f7/2 of surface Ir bonded to 9 Ir, and to N of the species; its sort is unchecked against measurements", "r²SCAN": -0.42, "RPBE": -0.43, "PBEsol": -0.4}], "agreement": {"margin": 0.1, "all methods": {"on_each_member's_sign": {"agree": 3, "disagree": 0}, "on_each_pair's_order": {"agree": 2, "disagree": 0, "too_close_to_tell": 1}}, "RPBE against r²SCAN": {"on_each_member's_sign": {"agree": 3, "disagree": 0}, "on_each_pair's_order": {"agree": 2, "disagree": 0, "too_close_to_tell": 1}, "mean_difference": -0.0167, "mean_absolute_difference_as_percent_of_the_mean_size": 6.9, "mean_absolute_difference_in_changes_between_members_as_percent_of_their_mean_size": 8.6}, "PBEsol against r²SCAN": {"on_each_member's_sign": {"agree": 3, "disagree": 0}, "on_each_pair's_order": {"agree": 2, "disagree": 0, "too_close_to_tell": 1}, "mean_difference": 0.01, "mean_absolute_difference_as_percent_of_the_mean_size": 11.5, "mean_absolute_difference_in_changes_between_members_as_percent_of_their_mean_size": 14.0}}}]}